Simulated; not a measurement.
{"formula": "C11H13NO3", "space_group": "P-1", "property": "effective masses", "method": {"name": "r²SCAN+rVV10 without spin–orbit coupling or phonons, as the bare bands' conductivity masses, averaged over each edge's carriers at 300 K", "program": "The DFT code and BoltzTraP2 26.3.1"}, "notes": ["A carrier's mass is the harmonic mean over directions.", "The distance to the next band is the least at one k-point, among the states within 0.1 eV of the edge.", "Values are capped at 50 mₑ. A heavier mass is only rough, and the interpolation's noise can make it far too light.", "Coordinates of k are in the reciprocal axes of the conventional cell.", "The remaining notes are on the crystal's structure and ground state.", "In a crystal of molecules, the gap in r²SCAN+rVV10 was typically 35 to 45% narrower than by G₀W₀ in our tests."], "values": {"electron_mass_mₑ": 3.5, "electron_masses_by_direction_mₑ": {"at 4° from a": 1.9, "at 14° from the normal to the ab plane": 3.7, "at 14° from b": 22}, "electron_density_of_states_mass_mₑ": 4.7, "effective_density_of_conduction_states_at_300_K_per_cm3": 2.6e+20, "conduction_bottom_at": "zone-boundary point k = (−0.5, 0.5, 0.5)", "distance_to_the_next_conduction_band_eV": 0.04, "hole_mass_mₑ": 11, "hole_masses_by_direction_mₑ": {"at 29° from [111]": 6.1, "at 17° from [1−1−1]": 11, "at 7° from [01−1]": "over 50"}, "hole_density_of_states_mass_mₑ": 11, "effective_density_of_valence_states_at_300_K_per_cm3": 8.6e+20, "valence_top_at": "near k = (0.51, 0.31, −0.25)", "distance_to_the_next_valence_band_eV": 0.01}, "structure": {"cell": {"a": 5.588, "b": 8.501, "c": 10.38, "alpha": 92.44, "beta": 101.37, "gamma": 93.99}, "sites": [["C", "2i", 0.0457, 0.2506, 0.4281], ["C", "2i", 0.1072, 0.4737, 0.8064], ["C", "2i", 0.1973, 0.9599, 0.7265], ["C", "2i", 0.2137, 0.0372, 0.8499], ["C", "2i", 0.2801, 0.3544, 0.4507], ["C", "2i", 0.3465, 0.5713, 0.8173], ["C", "2i", 0.3798, -0.0058, 0.6544], ["C", "2i", 0.405, 0.8223, 0.1704], ["C", "2i", 0.4114, 0.1457, 0.9008], ["C", "2i", 0.4236, 0.2289, 0.0308], ["C", "2i", 0.4234, 0.8978, 0.2932], ["H", "2i", 0.0421, 0.4496, 0.1956], ["H", "2i", 0.069, 0.396, 0.7169], ["H", "2i", 0.0727, 0.012, 0.9061], ["H", "2i", 0.1273, 0.1595, 0.2588], ["H", "2i", 0.1135, 0.4015, 0.8912], ["H", "2i", 0.2365, 0.4771, 0.4599], ["H", "2i", 0.2501, 0.7399, 0.1293], ["H", "2i", 0.2825, 0.8714, 0.3492], ["H", "2i", 0.3436, 0.6502, 0.7369], ["H", "2i", 0.3843, 0.3394, 0.3735], ["H", "2i", 0.3663, 0.9346, 0.5592], ["H", "2i", 0.393, 0.3265, 0.5441], ["H", "2i", 0.5016, 0.4987, 0.8211], ["O", "2i", 0.0981, 0.7403, 0.4967], ["O", "2i", 0.2745, 0.2078, 0.101], ["O", "2i", 0.3825, 0.6659, 0.9396], ["N", "2i", 0.0051, 0.1487, 0.3192]], "relaxed_in": "r²SCAN+rVV10", "starting_structure": "a measured one from the Crystallography Open Database"}, "ground_state": {"method": "r²SCAN+rVV10", "program": "dft", "energy_above_hull_meV_per_atom": 147, "magnetic_order": "none"}, "notes_on_the_results": {"notes": ["The valence band comes within 0.02 eV of its top at the zone-boundary point k = (−0.5, 0.5, 0.5) too.", "Holes, whose edge lies at a point near k = (0.51, 0.31, −0.25): 6.11 mₑ at 29° from [111], 10.6 at 17° from [1−1−1] and 100 at 7° from [01−1], with a harmonic mean of 11.2. Their band comes within 0.02 eV of that edge at the zone-boundary point k = (−0.5, 0.5, 0.5), where the gap counts as direct. Their density-of-states mass, with all bands and valleys, is 10.5 mₑ. At the edge's own wavevector, the next band lies 0.13 eV lower. Among the states within 0.1 eV of the edge, that vertical distance falls to about 0.01 eV.", "The remaining notes are on the crystal's structure and ground state.", "Its volume ends 6% smaller than in the measured structure from which it began. The calculation leaves out thermal and zero-point expansion."], "on_the_method": {"known_error": "We have no test on crystals of molecules or on bands as narrow as its electrons' and holes', whose masses depend strongly on the functional, and whose real carriers often hop as small polarons."}}, "run_times": {"this_property": ["r²SCAN+rVV10 single point with band energies, 6 runs (56 atoms, 24 k-points): from 13 s (bands at 2 k-points) to 80 s (bands at 320 k-points) on 16 vCPUs, summing to 2.6 min.", "BoltzTraP2, band interpolation and Boltzmann transport (56 atoms, 5 bands, 346 irreducible k-points): 4 s on 4 vCPUs (AMD EPYC).", "Together these used 43 vCPU-minutes."]}}